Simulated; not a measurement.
{"formula": "Hg7InS6Cl5", "space_group": "P-1", "property": "relaxed structure and ground state", "method": {"name": "SCAN", "program": "VASP 6.6.1", "in_general": "The crystal is relaxed with density functional theory in VASP, a plane-wave PAW code, using SCAN, a meta-GGA functional, with spin. DFT starts from a learned potential's guess (PET-MAD or PET-OMat) where that lies near the starting structure, and from the starting structure too where the guess goes far. A few collinear magnetic orders are tried wherever a moment survives, and the relaxation keeps the starting symmetry unless such an order lowers it. All this is at 0 K, for perfectly ordered crystals, without zero-point energy, spin–orbit coupling, a Hubbard U or long-range dispersion forces. VASP gives the energies, forces and stresses, and our own optimiser moves the atoms and the cell, with the stress corrected for the finite cutoff."}, "structure": {"cell": {"a": 7.489, "b": 10.658, "c": 13.859, "alpha": 109.84, "beta": 106.05, "gamma": 92.74}, "sites": [["Hg", "1a", 0, 0, 0], ["Hg", "1h", 0.5, 0.5, 0.5], ["Hg", "2i", 0.0352, 0.3892, 0.6657], ["Hg", "2i", 0.2258, 0.376, 0.9455], ["Hg", "2i", 0.2747, 0.1135, 0.5662], ["Hg", "2i", 0.3144, 0.7165, 0.9426], ["Hg", "2i", 0.3754, 0.9587, 0.2269], ["Hg", "2i", 0.3766, 0.4563, 0.2307], ["In", "2i", 0.1132, 0.8603, 0.6787], ["S", "2i", 0.0518, 0.5012, 0.8521], ["S", "2i", 0.1332, 0.2808, 0.5121], ["S", "2i", 0.1326, 0.8361, 0.0635], ["S", "2i", 0.357, 0.6167, 0.3913], ["S", "2i", 0.3693, 0.2749, 0.0709], ["S", "2i", 0.3888, 0.9287, 0.6059], ["Cl", "2i", 0.0264, 0.9265, 0.3238], ["Cl", "2i", 0.141, 0.2056, 0.2512], ["Cl", "2i", 0.2465, 0.6437, 0.6641], ["Cl", "2i", 0.3221, 0.9694, 0.8694], ["Cl", "2i", 0.4953, 0.3244, 0.8345]], "relaxed_in": "SCAN", "starting_structure": "a measured one from the Crystallography Open Database", "before_relaxation": {"space_group": "P-1", "cell": {"a": 7.374, "b": 10.452, "c": 13.752, "alpha": 109.41, "beta": 105.26, "gamma": 93.75}, "sites": [["Hg", "1a", 0, 0, 0], ["Hg", "1h", 0.5, 0.5, 0.5], ["Hg", "2i", 0.0148, 0.3855, 0.6596], ["Hg", "2i", 0.2109, 0.3607, 0.9411], ["Hg", "2i", 0.2867, 0.1203, 0.5649], ["Hg", "2i", 0.3077, 0.7033, 0.9374], ["Hg", "2i", 0.3717, 0.9579, 0.2282], ["Hg", "2i", 0.3756, 0.4559, 0.2281], ["In", "2i", 0.1152, 0.8596, 0.675], ["S", "2i", 0.0421, 0.4943, 0.851], ["S", "2i", 0.1317, 0.2855, 0.5098], ["S", "2i", 0.1322, 0.8337, 0.0635], ["S", "2i", 0.3645, 0.6214, 0.3912], ["S", "2i", 0.3704, 0.2683, 0.071], ["S", "2i", 0.3945, 0.9292, 0.6024], ["Cl", "2i", 0.0248, 0.9227, 0.3256], ["Cl", "2i", 0.1414, 0.2077, 0.2518], ["Cl", "2i", 0.2512, 0.6418, 0.6649], ["Cl", "2i", 0.3202, 0.9719, 0.8652], ["Cl", "2i", 0.4873, 0.3219, 0.8307]]}}, "values": {"volume_Å3_per_atom": 25.99, "density_g_per_cm3": 6.35, "formation_energy_eV_per_atom": -0.568, "band_gap_eV": 1.86, "least_direct_gap_eV": 1.86, "magnetic_order": "none"}, "measured": ["Measured at an unlisted temperature: a = 7.374 Å, b = 10.452 Å, c = 13.752 Å, α = 109.41°, β = 105.26° and γ = 93.75° (Liu et al., Inorganic Chemistry, 2012; COD 4328966). The relaxed volume is 3.9% larger. In the measured cell, the relaxed fractional coordinates put every atom within 0.18 Å of its measured place."], "notes_on_the_results": {"notes": ["Relaxed Hg₇InS₆Cl₅: space group P-1, 38 atoms in the primitive cell, 25.99 Å³ per atom, 6.35 g/cm³", "Neighbours: Hg1 and Hg2 have 2 S at 2.34 to 2.35 Å (180° apart). Hg3 has 3 S (1 at 2.38, 1 at 2.41 and 1 at 2.81 Å, the nearest two 160° apart) and 1 Cl at 3.08 Å [HgS₃Cl, with angles of 83 to 160°; 1 more Cl at 3.43 Å]. Hg4 has 2 S at 2.36 and 2.38 Å (167° apart) and 1 Cl at 2.83 Å [HgS₂Cl, flat, with angles of 95, 98 and 167°]. Hg5 has 2 S at 2.35 and 2.36 Å (174° apart) and 2 Cl at 3.14 and 3.22 Å [HgS₂Cl₂, all to one side, with angles of 81 to 174°; 1 more Cl at 3.49 Å]. Hg6 has 3 S (1 at 2.43, 1 at 2.50 and 1 at 2.64 Å) and 2 Cl at 3.19 and 3.21 Å [1 more Cl at 3.55 Å]. Hg7 has 2 S at 2.36 and 2.37 Å (176° apart) and 3 Cl (1 at 3.11, 1 at 3.12 and 1 at 3.21 Å) [1 more Cl at 3.30 Å]. Hg8 has 3 S (1 at 2.35, 1 at 2.38 and 1 at 3.21 Å, the nearest two 173° apart) and 3 Cl (1 at 2.98, 1 at 3.21 and 1 at 3.27 Å). In has 4 Cl (1 at 2.50, 2 at 2.53 and 1 at 2.55 Å) and 2 S at 2.65 and 2.71 Å [InCl₄S₂ octahedron, angles 83 to 97°]. S1 has 4 Hg (3 at 2.36 to 2.64 and 1 at 3.21 Å). S2 and S6 have 2 Hg at 2.35 to 2.38 Å (99 to 101° apart) and 1 In at 2.65 to 2.71 Å. S3 and S5 have 3 Hg at 2.35 to 2.50 Å. S4 has 3 Hg (1 at 2.34, 1 at 2.35 and 1 at 2.81 Å, the nearest two 95° apart). Cl1 and Cl2 have 1 In at 2.53 to 2.55 Å and 3 Hg at 3.14 to 3.30 Å. Cl3 and Cl4 have 1 In at 2.50 to 2.53 Å and 2 Hg at 3.08 to 3.21 Å. Cl5 has 4 Hg at 2.83 to 3.21 Å. The shortest Hg–Hg distance is 3.45 Å and Hg–In 3.84 Å.", "Formation energy: −0.568 eV per atom, from simple cubic Hg (space group Pm-3m; SCAN puts this form 1 meV per atom lower than α-Hg), tetragonal In (space group I4/mmm), orthorhombic S₈ (space group Fddd) and Cl₂ molecules.", "Magnetism: no moments survive from a start with parallel spins.", "Band gap (SCAN): 1.86 eV, direct, at Γ."]}, "run_times": {"this_calculation": ["The learned potential PET-MAD, first guess at the structure, which DFT may not use (38 atoms): 15 s on 4 vCPUs (AMD EPYC).", "VASP, SCAN single point (38 atoms, 8 k-points, spin-polarised, light settings): 20 min on 16 vCPUs (AMD EPYC).", "The learned potential PET-OMat, finite-difference Hessian to precondition DFT's relaxation, 2 runs (38 atoms): 15 to 17 s each on 4 vCPUs (Intel Xeon).", "VASP, SCAN relaxation, 2 runs (38 atoms): 1.7 h (8 k-points, 9 steps) and 2.5 h (36 k-points, 4 steps) on 32 vCPUs (AMD EPYC).", "VASP, SCAN single point with band energies (38 atoms, 12 k-points, bands at 88 k-points): 90 min on 32 vCPUs (AMD EPYC).", "Together these used 188 vCPU-hours."]}}